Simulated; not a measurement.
{"formula": "Ag8SnSe6", "space_group": "Pmn2_1", "property": "the band gap in LAK, TASK, mTASK or HLE17, semilocal stand-ins for a hybrid", "method": {"name": "a meta-GGA made for gaps, starting from the crystal as relaxed in r²SCAN", "program": "VASP 6.6.1", "settings": {"functional": "mTASK"}, "run_in": "mTASK", "in_general": "Each meta-GGA is self-consistent on the ground state's structure and magnetic order, without spin–orbit coupling. Against measured gaps, our mean signed errors for s–p semiconductors and for insulators over 4.5 eV were: TASK +0.1 and −0.5 eV, mTASK +0.4 and +0.5, LAK −0.2 and −2.4, HLE17 −0.3 and −1.7, and r²SCAN −0.6 and −2.5. All were low for oxides with empty d shells, and TASK averaged −0.7 in oxides and fluorides. VASP gives the levels, and our own scripts find the band edges. Any check in GPAW calls Libxc through a wrapper of our own for LAK and HLE17, and makes some of its PAW files afresh."}, "structure": {"cell": {"a": 8.057, "b": 7.843, "c": 11.028}, "sites": [["Ag", "2a", 0, 0.1224, 0], ["Ag", "2a", 0, 0.2096, 0.4288], ["Ag", "4b", 0.2181, 0.6663, 0.0978], ["Ag", "4b", 0.212, 0.612, 0.8244], ["Ag", "4b", 0.1921, 0.0338, 0.2226], ["Sn", "2a", 0, 0.7486, 0.475], ["Se", "2a", 0, 0.3128, 0.2031], ["Se", "2a", 0, 0.5007, 0.6225], ["Se", "2a", 0, 0.7915, 0.9561], ["Se", "2a", 0, 1.0051, 0.613], ["Se", "4b", 0.2405, 0.2538, 0.8479]], "relaxed_in": "r²SCAN", "starting_structure": "a measured one from the Crystallography Open Database"}, "values": {"band_gap_in_mTASK_in_eV": 0.9, "excess_of_the_least_direct_gap_over_the_band_gap_in_mTASK_in_eV": 0}, "notes_on_the_results": {"notes": ["Band gap in mTASK, by VASP, on the structure that r²SCAN gave: 0.90 eV, direct, at Γ.", "Band gap in r²SCAN itself, by our DFT code in the ground state: 0.37 eV, direct, at Γ."]}, "run_times": {"this_calculation": ["VASP, mTASK ground state and band-edge search (30 atoms, 36 k-points): 38 min on 16 vCPUs (Intel Xeon)."]}}